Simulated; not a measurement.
{"material": "amorphous Ca₀.₆Hf₀.₄O₁.₄ on monolayer MoTe₂", "family": "amorphous insulators on monolayer channels", "design": {"channel": "MoTe2", "host": "Ca", "guest": "Hf", "share": 0.4, "nitrogen": 0}, "what": "one periodic stack of amorphous Ca₀.₆Hf₀.₄O₁.₄ and monolayer MoTe₂, with two interfaces", "formula": "Ca36Hf24Mo12H8O88Te24", "method": "A stack is periodic, with one perfect trigonal prismatic sheet of 12 formula units between the two faces of a film of the insulator. The film was melted and quenched alone by the learned potential PET-MAD, with every mass set to 25 u, and four hydrogens on each face, which extra anions balance (two H₂O in an oxide). Restraints kept it within 21 Å, the anions apart, and each hydrogen on an anion near its face. That potential, with D3's dispersion, laid the sheet on the film and set the stack's height. Then r²SCAN+rVV10 relaxed its atoms for up to about eight steps at Γ, and r²SCAN at one other k-point lined up the sheet and the film's middle by the potentials at their atoms. The insulator's edges are medians over 6 cells of the glass alone, which PET-MAD quenched and r²SCAN relaxed. They are from PBE0 with 1/ε∞ of exact exchange, in one snapshot of PET-MAD's zero-point and 300 K vibrations. The sheet is cut from the 2H crystal, as r²SCAN+rVV10 relaxes that. Its edges are the free sheet's in HSE06, each moved as spin–orbit coupling moves r²SCAN's. The code is our DFT code, but for the crystal, the spin–orbit shifts and the glass's ε∞, which are VASP's.", "check_against_measurements": {"summary": "This method failed its check, against 20 barriers for holes by photoemission on MoS₂ and WS₂ of one or more layers. A change of insulator was 1.31 eV off (root mean square), where 0.5 was allowed and predicting no change gives 1.28. The values were 1.0 eV off, and the worst, one each of TiO₂ and ZnO, 2.5 eV. Three changes of channel on silica were 0.95 eV off, against 0.57. Six conduction edges by internal photoemission were from 0.4 eV too low to 1.4 eV too high. These figures are from before hydrogen was tethered to the anions in the melt. The channel's gap, which the barrier for electrons subtracts, is unchecked, as are the density, the permittivity and the bonds.", "properties": {}}, "caveats": ["The barriers rest on the dipoles of the film's faces, which the potential and the assumed amount of hydrogen set, and the standard errors leave that out. The potential feels no long-range field, and nothing keeps a film unpolarised. So a stack's barriers are for the film's middle, between faces whose own can differ by 2 eV. An insulator that is grown on a sheet may meet it quite differently, and its screening of the sheet's gap isn't included.", "A stack has a gap if r²SCAN gives it over 0.3 eV at its one k-point. The others are averaged in, and the mean is unsound if they are the majority.", "By our own rule, a cell is partly crystallised if its cations' strongest Bragg peak is over half a perfect crystal's. Glassy ones have 0.15 to 0.4 of it, and some lie between.", "The hybrid's gaps of these glasses can miss those of real films by about 2 eV either way. Silica's is 9.9 eV against a measured 8.9 (Afanas'ev and Stesmans, 2000).", "The quick quench leaves defects in some films, such as molecules of water, or silicon with under four anions."], "this_stack": {"electron_barrier_ev": 2.778, "hole_barrier_ev": 1.803, "r2scan_gap_at_one_k_point_ev": 1.412}, "mean_of_all_stacks": {"electron_barrier_ev": 2.956, "hole_barrier_ev": 1.628, "percent_with_a_gap": 100.0}, "partly_crystallised": false, "strongest_bragg_peak_of_the_cations": 0.213, "closest_pair_across_without_hydrogen": {"atoms": "Te–O", "angstrom": 3.08}, "hydrogens_on_no_anion": 0, "oxygens_with_two_or_more_hydrogens": 0, "quench_ps": 15.0, "structure_from_learned_potential": {"lattice_angstrom": [[12.271, 0.0, 0.0], [-6.135, 10.627, 0.0], [0.0, 0.0, 25.969]], "sites_fractional": [["Mo", 0.163, 0.6979, 0.0632], ["Te", 0.8299, 0.3618, 0.9958], ["Te", 0.8303, 0.3626, 0.1339], ["Mo", 0.3299, 0.0307, 0.0653], ["Te", 0.9953, 0.6965, 0.9953], ["Te", 0.9978, 0.6958, 0.1339], ["Mo", 0.1657, 0.1975, 0.0667], ["Te", 0.8305, 0.8609, 0.997], ["Te", 0.8316, 0.8646, 0.1344], ["Mo", 0.3318, 0.53, 0.0653], ["Te", 0.9993, 0.1968, 0.9974], ["Te", 0.9957, 0.196, 0.1343], ["Mo", 0.4976, 0.8643, 0.0657], ["Te", 0.1652, 0.5293, 0.9951], ["Te", 0.1627, 0.5324, 0.1315], ["Mo", 0.499, 0.3641, 0.0662], ["Te", 0.1639, 0.0317, 0.9971], ["Te", 0.1636, 0.029, 0.1358], ["Mo", 0.6655, 0.6959, 0.0665], ["Te", 0.3322, 0.3623, 0.9969], ["Te", 0.3328, 0.3648, 0.1354], ["Mo", 0.8294, 0.0287, 0.065], ["Te", 0.5006, 0.6987, 0.9979], ["Te", 0.4977, 0.697, 0.1347], ["Mo", 0.6639, 0.1946, 0.0653], ["Te", 0.332, 0.865, 0.9954], ["Te", 0.3271, 0.8623, 0.133], ["Mo", 0.8306, 0.5298, 0.0651], ["Te", 0.4978, 0.197, 0.9966], ["Te", 0.4978, 0.1954, 0.1347], ["Mo", 0.9981, 0.8634, 0.0659], ["Te", 0.6634, 0.5296, 0.9963], ["Te", 0.6665, 0.53, 0.1354], ["Mo", 0.9966, 0.3632, 0.0648], ["Te", 0.6633, 0.0282, 0.9954], ["Te", 0.6646, 0.0295, 0.1347], ["Hf", 0.7242, 0.162, 0.5668], ["O", 0.7077, 0.0567, 0.63], ["Ca", 0.3617, 0.017, 0.2669], ["O", 0.788, 0.5413, 0.5918], ["Hf", 0.6771, 0.2853, 0.6934], ["Hf", 0.9768, 0.8169, 0.5365], ["Ca", 0.433, 0.8868, 0.5265], ["O", 0.9395, 0.8783, 0.3498], ["O", 0.2902, 0.3046, 0.7222], ["Ca", 0.1492, 0.6532, 0.5971], ["O", 0.6315, 0.4132, 0.5071], ["Ca", 0.686, 0.7363, 0.5171], ["O", 0.0741, 0.7052, 0.666], ["O", 0.9349, 0.8217, 0.2342], ["Hf", 0.1151, 0.8854, 0.6667], ["Hf", 0.4233, 0.627, 0.6046], ["Ca", 0.3029, 0.6644, 0.8371], ["O", 0.6968, 0.7907, 0.3162], ["Hf", 0.8235, 0.5125, 0.5196], ["O", 0.398, 0.273, 0.4589], ["O", 0.3116, 0.7378, 0.4612], ["O", 0.6803, 0.0081, 0.3704], ["Hf", 0.1226, 0.7334, 0.3271], ["O", 0.4061, 0.5827, 0.8882], ["O", 0.8804, 0.5142, 0.4416], ["O", 0.1787, 0.3646, 0.3464], ["Hf", 0.8371, 0.7489, 0.2982], ["O", 0.7092, 0.7707, 0.8669], ["O", 0.139, 0.5907, 0.2994], ["O", 0.2831, 0.0276, 0.3845], ["O", 0.4206, 0.6008, 0.3032], ["O", 0.5313, 0.0823, 0.5626], ["Ca", 0.0434, 0.0776, 0.6071], ["O", 0.4324, 0.8533, 0.2482], ["O", 0.8317, 0.286, 0.7179], ["O", 0.5328, 0.8004, 0.8166], ["O", 0.1725, 0.9027, 0.7399], ["Ca", 0.0174, 0.3617, 0.3098], ["Ca", 0.8626, 0.6014, 0.668], ["O", 0.7242, 0.4554, 0.7272], ["Hf", 0.572, 0.6122, 0.3446], ["O", 0.6011, 0.7279, 0.5955], ["Ca", 0.8794, 0.0222, 0.3682], ["Hf", 0.8961, 0.351, 0.4406], ["O", 0.2759, 0.8346, 0.8198], ["Ca", 0.1327, 0.0348, 0.3255], ["O", 0.8333, 0.956, 0.7885], ["O", 0.7828, 0.9043, 0.4448], ["Ca", 0.4848, 0.9859, 0.7917], ["Hf", 0.5088, 0.7319, 0.7357], ["O", 0.4115, 0.5715, 0.7826], ["O", 0.0571, 0.2804, 0.7472], ["O", 0.4367, 0.4598, 0.6108], ["O", 0.7086, 0.0466, 0.5039], ["O", 0.3702, 0.7628, 0.5978], ["O", 0.9262, 0.207, 0.5713], ["O", 0.086, 0.4567, 0.6177], ["Hf", 0.325, 0.2932, 0.6432], ["O", 0.465, 0.4271, 0.368], ["O", 0.5059, 0.7197, 0.4012], ["Ca", 0.9134, 0.0698, 0.4974], ["Ca", 0.5163, 0.4363, 0.7454], ["O", 0.1026, 0.0492, 0.7947], ["Hf", 0.1244, 0.3041, 0.4183], ["O", 0.5811, 0.4843, 0.8305], ["O", 0.5321, 0.1271, 0.3159], ["O", 0.1054, 0.9264, 0.5906], ["O", 0.0342, 0.912, 0.4756], ["O", 0.774, 0.3058, 0.5076], ["Ca", 0.369, 0.105, 0.713], ["Hf", 0.0958, 0.3668, 0.5547], ["O", 0.1088, 0.1405, 0.3972], ["Hf", 0.2121, 0.9586, 0.8124], ["O", 0.8934, 0.7556, 0.7927], ["O", 0.1215, 0.7686, 0.4045], ["O", 0.361, 0.2244, 0.5787], ["O", 0.0265, 0.4335, 0.5035], ["O", 0.3969, 0.6117, 0.681], ["O", 0.517, 0.0189, 0.4301], ["Hf", 0.6363, 0.9225, 0.4439], ["O", 0.3775, 0.0954, 0.7995], ["Ca", 0.7667, 0.4742, 0.358], ["Hf", 0.1033, 0.1488, 0.7341], ["O", 0.1158, 0.9092, 0.8828], ["O", 0.1706, 0.2873, 0.6142], ["Ca", 0.4893, 0.9484, 0.6512], ["Ca", 0.3173, 0.0323, 0.5736], ["O", 0.1801, 0.4101, 0.2403], ["Ca", 0.9151, 0.7492, 0.4177], ["O", 0.5409, 0.7955, 0.5009], ["Ca", 0.0996, 0.6206, 0.462], ["Ca", 0.9375, 0.9019, 0.8558], ["Hf", 0.6368, 0.1507, 0.373], ["O", 0.6881, 0.0684, 0.8115], ["O", 0.4258, 0.8339, 0.7273], ["O", 0.8537, 0.0234, 0.8947], ["O", 0.1332, 0.253, 0.5014], ["O", 0.0601, 0.451, 0.4023], ["O", 0.874, 0.4473, 0.844], ["O", 0.1821, 0.0925, 0.673], ["Hf", 0.815, 0.8135, 0.7424], ["Hf", 0.3137, 0.8999, 0.4168], ["O", 0.3017, 0.9488, 0.6511], ["Ca", 0.4218, 0.2238, 0.3582], ["Ca", 0.269, 0.5785, 0.3647], ["O", 0.0216, 0.6695, 0.5353], ["Ca", 0.5275, 0.8399, 0.3224], ["O", 0.7143, 0.2924, 0.6196], ["O", 0.3015, 0.5331, 0.5421], ["O", 0.9104, 0.8103, 0.6792], ["O", 0.6438, 0.6632, 0.7563], ["Ca", 0.9624, 0.2744, 0.6596], ["O", 0.6771, 0.8602, 0.7067], ["Ca", 0.7572, 0.9031, 0.6269], ["O", 0.8234, 0.6745, 0.4996], ["Ca", 0.2944, 0.6263, 0.2443], ["O", 0.9482, 0.0738, 0.685], ["O", 0.314, 0.9736, 0.49], ["Ca", 0.21, 0.0862, 0.4547], ["O", 0.9307, 0.2046, 0.431], ["O", 0.2808, 0.471, 0.4376], ["O", 0.8793, 0.9071, 0.5595], ["Hf", 0.5541, 0.4419, 0.4412], ["Ca", 0.7804, 0.5469, 0.8089], ["O", 0.4959, 0.2978, 0.6764], ["O", 0.6045, 0.2927, 0.406], ["Ca", 0.2124, 0.7392, 0.7358], ["O", 0.8117, 0.3029, 0.3658], ["Hf", 0.7108, 0.9368, 0.8418], ["Ca", 0.3103, 0.3642, 0.2902], ["O", 0.9294, 0.6567, 0.3286], ["O", 0.3102, 0.178, 0.2864], ["Ca", 0.241, 0.4618, 0.7324], ["O", 0.9563, 0.1481, 0.2963], ["O", 0.1615, 0.8737, 0.2814], ["O", 0.5104, 0.5495, 0.4857], ["Ca", 0.764, 0.0718, 0.7288], ["O", 0.3229, 0.8094, 0.3506], ["Ca", 0.5864, 0.3848, 0.5945], ["O", 0.5592, 0.1091, 0.7148], ["O", 0.1561, 0.5581, 0.7765], ["O", 0.6915, 0.5956, 0.4019], ["Ca", 0.9658, 0.3848, 0.7853], ["Hf", 0.5532, 0.6245, 0.838], ["Ca", 0.5296, 0.189, 0.4849], ["Ca", 0.3431, 0.3645, 0.5239], ["O", 0.6808, 0.5709, 0.2991], ["Hf", 0.4003, 0.631, 0.4695], ["H", 0.488, 0.8823, 0.2189], ["H", 0.0218, 0.8411, 0.2405], ["H", 0.1383, 0.3497, 0.2133], ["H", 0.9152, 0.1065, 0.2648], ["H", 0.8996, 0.1117, 0.9023], ["H", 0.1257, 0.8498, 0.9035], ["H", 0.3705, 0.5097, 0.9101], ["H", 0.8411, 0.4072, 0.8766]]}, "structure_after_r2scan": {"lattice_angstrom": [[12.271, 0.0, 0.0], [-6.135, 10.627, 0.0], [0.0, 0.0, 25.969]], "sites_fractional": [["Mo", 0.17, 0.7297, 0.0619], ["Te", 0.835, 0.3951, 0.9947], ["Te", 0.8356, 0.3951, 0.1331], ["Mo", 0.3344, 0.0651, 0.0637], ["Te", 0.0004, 0.729, 0.9952], ["Te", 0.0047, 0.7281, 0.1325], ["Mo", 0.1691, 0.2277, 0.0653], ["Te", 0.8361, 0.8927, 0.9959], ["Te", 0.8363, 0.8964, 0.1341], ["Mo", 0.3362, 0.5625, 0.0634], ["Te", 0.0027, 0.2285, 0.9957], ["Te", 0.9995, 0.2276, 0.1324], ["Mo", 0.5032, 0.8982, 0.0644], ["Te", 0.1706, 0.5622, 0.9932], ["Te", 0.1692, 0.5649, 0.1311], ["Mo", 0.5067, 0.3973, 0.0641], ["Te", 0.1678, 0.064, 0.9947], ["Te", 0.1693, 0.0627, 0.1354], ["Mo", 0.6708, 0.7273, 0.065], ["Te", 0.3362, 0.3934, 0.9962], ["Te", 0.3392, 0.3966, 0.133], ["Mo", 0.833, 0.0599, 0.0636], ["Te", 0.5056, 0.732, 0.9958], ["Te", 0.5027, 0.7287, 0.1328], ["Mo", 0.6691, 0.227, 0.0638], ["Te", 0.3377, 0.8993, 0.9941], ["Te", 0.3331, 0.8973, 0.1318], ["Mo", 0.8344, 0.5615, 0.0641], ["Te", 0.5035, 0.2299, 0.9944], ["Te", 0.5033, 0.2289, 0.1334], ["Mo", 0.0043, 0.8973, 0.0651], ["Te", 0.6697, 0.5632, 0.994], ["Te", 0.6711, 0.5622, 0.1349], ["Mo", 0.0027, 0.3969, 0.0635], ["Te", 0.6686, 0.0609, 0.9939], ["Te", 0.6691, 0.062, 0.1339], ["Hf", 0.7216, 0.1504, 0.5669], ["O", 0.7058, 0.047, 0.6307], ["Ca", 0.3576, 0.9806, 0.2806], ["O", 0.7859, 0.5328, 0.5925], ["Hf", 0.675, 0.2783, 0.6936], ["Hf", 0.9761, 0.8093, 0.537], ["Ca", 0.4339, 0.8772, 0.5251], ["O", 0.9365, 0.8712, 0.3485], ["O", 0.2893, 0.2986, 0.7228], ["Ca", 0.1473, 0.6449, 0.5986], ["O", 0.6314, 0.4043, 0.5075], ["Ca", 0.6844, 0.7253, 0.518], ["O", 0.0722, 0.6982, 0.6676], ["O", 0.9189, 0.8097, 0.231], ["Hf", 0.1147, 0.8788, 0.6674], ["Hf", 0.4213, 0.6176, 0.6049], ["Ca", 0.3058, 0.6596, 0.8363], ["O", 0.6923, 0.78, 0.3155], ["Hf", 0.8235, 0.5033, 0.5205], ["O", 0.3953, 0.2626, 0.4604], ["O", 0.3111, 0.7266, 0.4572], ["O", 0.6803, 0.9985, 0.3706], ["Hf", 0.1124, 0.7212, 0.3282], ["O", 0.4129, 0.5841, 0.8901], ["O", 0.8785, 0.5057, 0.4424], ["O", 0.1721, 0.3582, 0.3462], ["Hf", 0.8317, 0.7395, 0.2979], ["O", 0.7139, 0.7718, 0.8684], ["O", 0.1326, 0.5801, 0.3018], ["O", 0.2878, 0.02, 0.3812], ["O", 0.417, 0.5931, 0.3049], ["O", 0.528, 0.0695, 0.5631], ["Ca", 0.0422, 0.0695, 0.6078], ["O", 0.4307, 0.8423, 0.2472], ["O", 0.8311, 0.2806, 0.7174], ["O", 0.5374, 0.7984, 0.8166], ["O", 0.1742, 0.8982, 0.741], ["Ca", 0.0094, 0.354, 0.3111], ["Ca", 0.8604, 0.5954, 0.6686], ["O", 0.723, 0.4494, 0.728], ["Hf", 0.569, 0.6018, 0.3465], ["O", 0.5989, 0.7182, 0.5965], ["Ca", 0.8802, 0.0172, 0.3682], ["Hf", 0.8958, 0.3434, 0.4423], ["O", 0.2767, 0.8289, 0.8208], ["Ca", 0.1319, 0.0272, 0.3237], ["O", 0.8358, 0.953, 0.788], ["O", 0.783, 0.8936, 0.4446], ["Ca", 0.4868, 0.9807, 0.7924], ["Hf", 0.5086, 0.726, 0.7359], ["O", 0.4112, 0.5678, 0.784], ["O", 0.0568, 0.2749, 0.7477], ["O", 0.4343, 0.4511, 0.6113], ["O", 0.7049, 0.033, 0.5047], ["O", 0.3686, 0.7539, 0.5975], ["O", 0.9245, 0.1989, 0.5719], ["O", 0.0902, 0.4497, 0.6194], ["Hf", 0.3236, 0.2843, 0.6439], ["O", 0.462, 0.4168, 0.3685], ["O", 0.509, 0.7125, 0.4016], ["Ca", 0.9107, 0.0602, 0.498], ["Ca", 0.515, 0.4296, 0.7468], ["O", 0.1044, 0.0452, 0.7958], ["Hf", 0.1234, 0.2949, 0.4184], ["O", 0.5823, 0.4819, 0.8319], ["O", 0.5393, 0.122, 0.3164], ["O", 0.1046, 0.919, 0.5915], ["O", 0.0337, 0.906, 0.4764], ["O", 0.7702, 0.2935, 0.5079], ["Ca", 0.3687, 0.0963, 0.7134], ["Hf", 0.0942, 0.3597, 0.5551], ["O", 0.108, 0.132, 0.3961], ["Hf", 0.2149, 0.9538, 0.8133], ["O", 0.8927, 0.7515, 0.7931], ["O", 0.121, 0.7615, 0.4048], ["O", 0.3613, 0.2151, 0.5802], ["O", 0.0199, 0.4297, 0.5076], ["O", 0.3972, 0.6055, 0.6814], ["O", 0.5168, 0.0076, 0.4305], ["Hf", 0.6344, 0.9084, 0.4431], ["O", 0.3797, 0.0901, 0.8001], ["Ca", 0.7641, 0.4652, 0.3596], ["Hf", 0.1022, 0.1428, 0.7349], ["O", 0.117, 0.9056, 0.8839], ["O", 0.1703, 0.2787, 0.6134], ["Ca", 0.4872, 0.9399, 0.6506], ["Ca", 0.3162, 0.0225, 0.5729], ["O", 0.1798, 0.4075, 0.2385], ["Ca", 0.9087, 0.7451, 0.4183], ["O", 0.5389, 0.783, 0.501], ["Ca", 0.098, 0.6151, 0.4637], ["Ca", 0.9418, 0.9026, 0.8548], ["Hf", 0.6391, 0.1429, 0.3744], ["O", 0.691, 0.066, 0.8111], ["O", 0.4242, 0.8265, 0.7283], ["O", 0.8611, 0.0298, 0.8933], ["O", 0.1302, 0.2467, 0.5015], ["O", 0.0618, 0.4451, 0.4066], ["O", 0.8757, 0.4428, 0.8439], ["O", 0.1805, 0.0851, 0.6741], ["Hf", 0.8144, 0.8089, 0.7424], ["Hf", 0.3144, 0.8906, 0.4159], ["O", 0.3003, 0.9407, 0.6515], ["Ca", 0.4258, 0.218, 0.3547], ["Ca", 0.2647, 0.5709, 0.3669], ["O", 0.0219, 0.6636, 0.5369], ["Ca", 0.5316, 0.8299, 0.3215], ["O", 0.7096, 0.2814, 0.6198], ["O", 0.2986, 0.5237, 0.5417], ["O", 0.9105, 0.8056, 0.6797], ["O", 0.6434, 0.6585, 0.7577], ["Ca", 0.9627, 0.2674, 0.6599], ["O", 0.6769, 0.8537, 0.7069], ["Ca", 0.7559, 0.8943, 0.6269], ["O", 0.8237, 0.6663, 0.5006], ["Ca", 0.29, 0.6186, 0.2471], ["O", 0.9476, 0.0673, 0.6857], ["O", 0.3126, 0.9636, 0.4886], ["Ca", 0.2102, 0.0754, 0.452], ["O", 0.9296, 0.1963, 0.4315], ["O", 0.2829, 0.4597, 0.4367], ["O", 0.8776, 0.8981, 0.56], ["Hf", 0.5507, 0.4297, 0.4422], ["Ca", 0.7814, 0.5417, 0.8094], ["O", 0.4955, 0.2902, 0.6777], ["O", 0.6027, 0.2831, 0.4067], ["Ca", 0.2105, 0.7324, 0.7367], ["O", 0.813, 0.2966, 0.3669], ["Hf", 0.7149, 0.9359, 0.8415], ["Ca", 0.3061, 0.3579, 0.2916], ["O", 0.9227, 0.6476, 0.33], ["O", 0.3062, 0.1737, 0.2871], ["Ca", 0.2412, 0.4566, 0.7329], ["O", 0.9475, 0.143, 0.2956], ["O", 0.1496, 0.8589, 0.2819], ["O", 0.5083, 0.538, 0.4872], ["Ca", 0.7614, 0.0659, 0.7275], ["O", 0.324, 0.8111, 0.346], ["Ca", 0.5841, 0.3765, 0.5945], ["O", 0.5598, 0.1015, 0.7153], ["O", 0.156, 0.5521, 0.7772], ["O", 0.6875, 0.5869, 0.4036], ["Ca", 0.9646, 0.3785, 0.7847], ["Hf", 0.5586, 0.6248, 0.8385], ["Ca", 0.5288, 0.1794, 0.4854], ["Ca", 0.3389, 0.3522, 0.5251], ["O", 0.6773, 0.5607, 0.3004], ["Hf", 0.3984, 0.6185, 0.4704], ["H", 0.4843, 0.8742, 0.2174], ["H", 0.0061, 0.83, 0.2358], ["H", 0.1328, 0.3407, 0.2144], ["H", 0.9004, 0.0984, 0.2655], ["H", 0.9075, 0.1201, 0.8953], ["H", 0.1217, 0.8393, 0.9017], ["H", 0.37, 0.5002, 0.9043], ["H", 0.8447, 0.4031, 0.8768]]}, "definitions": "The barrier for holes is the channel's valence edge less the insulator's, and that for electrons is the insulator's conduction edge less the channel's. By our own rule, the glass's valence edge passes over one filled level for every 20 anions, which in oxides usually puts it 0.2 to 0.7 eV under the highest, and with nitrogen can put it further. Its conduction edge passes over up to as many empty levels that are spread over fewer than ten atoms.", "run_times": ["r²SCAN and HSE06 on the channel in our DFT code, 2 runs (3 to 12 atoms): 17 to 235 s each on 16 vCPUs (AMD EPYC, Intel Xeon).", "melt, quench and vibrations of the glass with PET-MAD, 6 runs (108 atoms): 1,564 to 2,542 s each on 4 vCPUs (AMD EPYC).", "r²SCAN relaxation of the glass in our DFT code, 6 runs (108 atoms): 190 to 633 s each on 16 vCPUs (AMD EPYC, Intel Xeon).", "levels of the glass in our DFT code, once with HSE06 and twice with dielectric-dependent PBE0, 6 runs (108 atoms): 453 to 905 s each on 16 vCPUs (AMD EPYC, Intel Xeon).", "melt and quench of the film with PET-MAD, 16 runs (156 atoms): 2,237 to 2,769 s each on 4 vCPUs (AMD EPYC).", "relaxation of the sheet on the film with PET-MAD and D3, 16 runs (192 atoms): 594 to 1,136 s each on 4 vCPUs (AMD EPYC).", "r²SCAN+rVV10 relaxation of the stack in our DFT code, 16 runs (192 atoms): 153 to 518 s each on 16 vCPUs (AMD EPYC, Intel Xeon)."]}